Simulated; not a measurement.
{"formula": "K2Pd(CO3)2", "space_group": "C2/m", "property": "spin–orbit splittings at the band edges", "method": {"name": "r²SCAN with spin–orbit coupling", "program": "dft", "known_error": "In our tests on 11 semiconductors with no atom heavier than tellurium, r²SCAN's split-off energies were typically 5% under the measured ones (in Carrier and Wei, arXiv:cond-mat/0403409), while its gaps are usually too narrow, and its spin splittings have had only one test against measurement (Sakano et al., arXiv:1205.3005)."}, "notes": ["The bands, and so the gap, were made self-consistent with spin–orbit coupling, with no atom moved.", "The crystal has an inversion, which with time reversal keeps every level twofold, so no band's spins are split.", "Coordinates of k are in the reciprocal axes of the conventional cell.", "The remaining notes are on the crystal's structure and ground state.", "In our tests on compounds of Rh, Ir, Pd, Pt or Au with oxygen or a halogen, the gap in r²SCAN was typically 30 to 50% narrower than HSE06's, which may itself be too wide."], "structure": {"cell": {"a": 11.275, "b": 5.004, "c": 6.123, "beta": 115.99}, "sites": [["K", "4i", 0.1937, 0, 0.7035], ["Pd", "2a", 0, 0, 0], ["C", "4i", 0.5014, 0, 0.7694], ["O", "4i", 0.3782, 0, 0.173], ["O", "8j", 0.0685, 0.28, 0.2661]], "relaxed_in": "r²SCAN", "starting_structure": "a calculated one from the Alexandria database"}, "values": {"r²SCAN_gap_without_the_coupling_eV": 1.13, "r²SCAN_gap_with_the_coupling_eV": 1.13, "valence_top_at": "near k = (0.5, 0.5, −0.49)", "conduction_bottom_at": "near k = (0.16, 0.5, 0.01)", "valence_spin_splitting_meV": 0, "valence_spin_splitting_coefficient_α_eV_Å": 0, "conduction_spin_splitting_meV": 0, "conduction_spin_splitting_coefficient_α_eV_Å": 0}, "ground_state": {"method": "r²SCAN", "program": "dft", "energy_above_hull_meV_per_atom": 3, "magnetic_order": "none"}, "notes_on_the_results": {"notes": ["Without the coupling, neither edge is a threefold level that lies clear of the other bands, so no split-off energy is given."]}, "run_times": {"this_property": ["r²SCAN+SOC single point with band energies (11 atoms, 60 k-points, with a search for the band edges over many further k-points): 10 s on 16 vCPUs (Intel Xeon)."]}}